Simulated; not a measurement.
{"formula": "K2Li3I5", "space_group": "C2/m", "property": "band gap", "method": {"name": "HSE06, without phonons or spin–orbit coupling, but for the values that name the coupling", "program": "dft"}, "notes": ["The change that spin–orbit coupling makes to the gap is from HSE06 made self-consistent with it."], "values": {"band_gap_eV": 5.01, "gap_type": "direct", "valence_top_at": "Γ", "conduction_bottom_at": "Γ", "least_direct_gap_eV": 5.01, "band_gap_with_spin_orbit_eV": 4.71, "least_direct_gap_with_spin_orbit_eV": 4.71}, "structure": {"cell": {"a": 15.347, "b": 4.528, "c": 10.942, "beta": 117.75}, "sites": [["K", "4i", 0.1762, 0, 0.7418], ["Li", "2a", 0, 0, 0], ["Li", "4i", 0.4342, 0, 0.6938], ["I", "2d", 0, 0.5, 0.5], ["I", "4i", 0.1627, 0, 0.3024], ["I", "4i", 0.3924, 0, 0.0651]], "relaxed_in": "r²SCAN+rVV10", "starting_structure": "a calculated one from the Alexandria database"}, "ground_state": {"method": "r²SCAN+rVV10", "program": "dft", "energy_above_hull_meV_per_atom": 3, "band_gap_eV": 4.64, "band_gap_with_spin_orbit_eV": 4.38, "magnetic_order": "none"}, "notes_on_the_results": {"on_the_method": {"known_error": "In our tests on ten ionic halides to which it gave 4 to 6 eV, HSE06 was 1.1 to 2.6 eV narrower than the measured band gap."}}, "run_times": {"this_property": ["HSE06 single point with band energies (10 atoms, 24 k-points, bands at 4 k-points): 18 s on 16 vCPUs (Intel Xeon).", "HSE06 single point (10 atoms, 16 k-points): 10 s on 16 vCPUs (Intel Xeon).", "HSE06+SOC single point (10 atoms, 16 k-points): 78 s on 16 vCPUs (Intel Xeon).", "Together these used 28 vCPU-minutes."]}}